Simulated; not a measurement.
{"formula": "SrZn2Ti2O7", "space_group": "Imm2", "property": "lattice thermal conductivity", "of": {"temperature_K": 600}, "method": {"name": "the phonons' Boltzmann equation with three-phonon, four-phonon and isotope scattering, and wave-like tunnelling between branches, on forces from r²SCAN", "program": "The DFT code, phono3py 4.13 and FourPhonon 1.3, with our own scripts for the force constants", "known_error": "In our test of r²SCAN near 300 K on 7 crystals with such strongly damped phonons, it was typically a factor of 1.4 from the measured value, and mostly too low."}, "notes": ["The crystal is taken as perfectly ordered, and any mixing of its elements on one kind of site, as in a solid solution, would usually lower the conductivity, and greatly if their masses differ widely.", "The conductivity is a mean over directions, for the perfect lattice as it is at 0 K, whether or not that survives to this temperature.", "The force constants were fitted to the forces in 118 randomly displaced supercells, with Born charges found by perturbation theory with r²SCAN.", "The strongest bonds set the cubic forces' share, which says little of a loosely held atom.", "The carriers' medians are weighted by the heat that each mode carries, and that of the free path needn't be the product of the other two. These medians follow whichever modes still carry the heat, so more scattering can raise them.", "Branches are counted from the lowest at each wavevector.", "The phonons' mesh has 702 wavevectors, and a listed mode's share of the heat is that of all its equivalent wavevectors together. The modes nearest Γ also stand for the longer waves that the mesh misses, so their shares, and those of the lowest frequencies, depend on the mesh. The four-phonon rates are sampled at random, so the lifetime and share of a mode that is scattered mostly that way can be far off.", "Tunnelling between branches is in the conductivity, and is left out of the shares of the heat and of the medians.", "An element's sites are numbered in the order in which the structure lists them.", "Wavevectors q are in the reciprocal axes of the conventional cell.", "The remaining notes are on the crystal's structure and ground state.", "The gap in r²SCAN is typically 20 to 30% too narrow, by our tests."], "caution": "Some of these results are doubtful; see the notes after them.", "structure": {"cell": {"a": 3.667, "b": 16.133, "c": 4.933}, "sites": [["Sr", "2a", 0, 0, 0], ["Zn", "4d", 0, 0.2736, 0.4591], ["Ti", "4d", 0, 0.3876, 0.9656], ["O", "2b", 0, 0.5, 0.8488], ["O", "4d", 0, 0.1179, 0.3637], ["O", "4d", 0, 0.2668, 0.8646], ["O", "4d", 0, 0.3928, 0.3286]], "relaxed_in": "r²SCAN", "starting_structure": "a calculated one from the Alexandria database"}, "values": {"conductivity_W_per_m_K": 3.0, "conductivity_by_axis_W_per_m_K": {"a": 3.8, "b": 2.8, "c": 2.5}, "isotopically_pure_conductivity_W_per_m_K": 3.0, "conductivity_in_100_nm_grains_W_per_m_K": 2.6, "conductivity_by_axis_within_one_100_nm_grain_W_per_m_K": {"a": 3.4, "b": 2.2, "c": 2.1}, "frequency_below_which_heat_is_carried_in_100_nm_grains_cm-1": {"50%": 78, "90%": 392}, "percent_of_heat_by_the_lowest_three_branches_in_100_nm_grains": 62, "lattice_thermal_diffusivity_mm2_per_s": 0.95, "isochoric_heat_capacity_MJ_per_m3_K": 3.17, "heat_carriers": {"median_free_path_nm": 11, "median_speed_km_per_s": 3.5, "median_lifetime_ps": 3.5, "percent_of_heat_capacity_that_carries_half_the_heat": 0.66}, "frequency_below_which_heat_is_carried_cm-1": {"50%": 62, "90%": 319}, "percent_of_heat_by_frequency_cm-1": {"0 to 50": 39, "50 to 100": 30, "100 to 150": 10, "150 to 200": 6, "200 to 250": 4, "250 to 300": 1, "300 to 350": 1, "350 to 400": 1, "400 to 450": 2, "450 to 500": 2, "over 500": 4}, "percent_of_heat_by_branch": {"1": 24, "2": 25, "3": 21, "4": 4, "5": 3, "6": 2, "7 to 36": 23}, "modes_that_carry_the_most_heat": [{"branch": 2, "at": "q = (0, 1/3, 0)", "equivalent_wavevectors": 2, "frequency_cm-1": 27, "speed_km_per_s": 3.9, "lifetime_ps": 36, "percent_of_heat": 3.5}, {"branch": 3, "at": "q = (0, 0, 1/9)", "equivalent_wavevectors": 2, "frequency_cm-1": 41, "speed_km_per_s": 5.3, "lifetime_ps": 15, "percent_of_heat": 3.1}, {"branch": 3, "at": "q = (0, 1/3, 0)", "equivalent_wavevectors": 2, "frequency_cm-1": 41, "speed_km_per_s": 5.7, "lifetime_ps": 14, "percent_of_heat": 2.8}, {"branch": 3, "at": "q = (0, 1/3, 1/9)", "equivalent_wavevectors": 4, "frequency_cm-1": 62, "speed_km_per_s": 5.7, "lifetime_ps": 6.9, "percent_of_heat": 2.6}, {"branch": 2, "at": "q = (0, 1/3, 1/9)", "equivalent_wavevectors": 4, "frequency_cm-1": 37, "speed_km_per_s": 3.6, "lifetime_ps": 15, "percent_of_heat": 2.3}, {"branch": 3, "at": "q = (1/13, 1/3, 1/9)", "equivalent_wavevectors": 8, "frequency_cm-1": 79, "speed_km_per_s": 5.6, "lifetime_ps": 3.6, "percent_of_heat": 2.3}, {"branch": 2, "at": "q = (1/13, 0, 0)", "equivalent_wavevectors": 2, "frequency_cm-1": 29, "speed_km_per_s": 4.0, "lifetime_ps": 22, "percent_of_heat": 2.3}, {"branch": 1, "at": "q = (1/13, 0, 0)", "equivalent_wavevectors": 2, "frequency_cm-1": 23, "speed_km_per_s": 3.8, "lifetime_ps": 23, "percent_of_heat": 2.1}], "heat_capacity_weighted_anharmonic_linewidth_percent_of_frequency": 6.7, "cubic_forces_at_classical_thermal_displacements_percent_of_harmonic": 23, "four_phonon_percent_of_heat_carrying_phonons_scattering": 16, "tunnelling_percent_of_conductivity": 26}, "ground_state": {"method": "r²SCAN", "program": "dft", "energy_above_hull_meV_per_atom": 56, "magnetic_order": "none"}, "notes_on_the_results": {"notes": ["The conductivity would be 18% higher without four-phonon scattering, and unchanged in the relaxation-time approximation.", "Our own correction for the longest sound waves, which phono3py's mesh samples poorly, gives 11% of the conductivity.", "The grains' walls are taken to scatter every phonon. The conductivity in grains includes 0.78 W/(m K) of tunnelling, which was calculated again with the walls' scattering added to the modes' widths. The values by axis within one grain include tunnelling.", "Tunnelling isn't calculated again for the mean values without four-phonon scattering and with one isotope of each element, but is held at 0.78 W/(m K).", "By the fitted force constants, the lowest optical mode at Γ is 111 cm⁻¹, moving the atoms mostly along c, with 59% of its kinetic energy on Zn, 23% on Sr and 13% on O; and the lowest mode of the waves that double the cell, at q = (1/2, 0, 1/2), is 51 cm⁻¹, with 45% of its kinetic energy on O (24% on O2), 38% on Zn and 13% on Sr. A mode can be low because its atoms are heavy, so these shares needn't show which atom is held most loosely.", "At 600 K its phonons are strongly damped. Heat then also shifts their frequencies, which is left out, and can change the value by a third or more.", "A separate calculation of its harmonic spectrum, by frozen waves, found no imaginary mode at its own wavevectors."]}, "run_times": {"this_property": ["Drawing of randomly displaced supercells: 2 s on 4 vCPUs (AMD EPYC).", "r²SCAN single point, 78 runs: from 14 s (48 atoms, 4 k-points) to 33 s (60 atoms, 6 k-points) on 4 vCPUs (AMD EPYC), summing to 29 min.", "r²SCAN single point, 44 runs (60 atoms): from 9 s (8 k-points) to 14 s (2×2×2 k-mesh) on 16 vCPUs, summing to 7.6 min.", "r²SCAN DFPT permittivity and Born charges with their ground state (12 atoms, 72 k-points, further k-points of its own for the field's response): 11 s on 16 vCPUs (AMD EPYC).", "phono3py and FourPhonon, phonon Boltzmann transport with three-phonon scattering and randomly sampled four-phonon processes, after a fit of force constants to given forces (12 atoms, 702 three-phonon q-points): 4.3 min on 16 vCPUs (AMD EPYC).", "Together these used 5.2 vCPU-hours."]}}